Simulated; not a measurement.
{"formula": "MgHg4Te5", "space_group": "P3m1", "property": "electronic permittivity and Born charges", "method": {"name": "HSE06 perturbation theory, with the ions held, on the structure from r²SCAN+rVV10", "program": "dft", "known_error": "In our tests of HSE06 on 19 crystals without moments, the electronic permittivity was typically 2% from the measured one, and at worst 35% too low."}, "notes": ["HSE06, or a U, can also open a gap in a crystal that is really a metal, and an insulator's response then doesn't apply to it.", "The structure's stability wasn't tested in HSE06."], "caution": "Some of these results are doubtful; see the notes after them.", "values": {"electronic_permittivity": null, "refractive_index": null, "principal_refractive_indices": null, "birefringence": null, "reflectance_below_the_gap": null, "electronic_polarisability_Å3_per_formula_unit": null, "electronic_permittivity_tensor": null, "born_charges_e": null}, "structure": {"cell": {"a": 4.6, "c": 37.673}, "sites": [["Mg", "1a", 0, 0, 0], ["Mg", "1a", 0, 0, 0.1981], ["Hg", "1a", 0, 0, 0.397], ["Hg", "1a", 0, 0, 0.5982], ["Hg", "1a", 0, 0, 0.7995], ["Hg", "1b", "1/3", "2/3", 0.0978], ["Hg", "1b", "1/3", "2/3", 0.2962], ["Hg", "1b", "1/3", "2/3", 0.4976], ["Hg", "1b", "1/3", "2/3", 0.6989], ["Hg", "1b", "1/3", "2/3", 0.8998], ["Te", "1a", 0, 0, 0.1237], ["Te", "1a", 0, 0, 0.3218], ["Te", "1a", 0, 0, 0.5231], ["Te", "1a", 0, 0, 0.7243], ["Te", "1a", 0, 0, 0.9255], ["Te", "1b", "1/3", "2/3", 0.0225], ["Te", "1b", "1/3", "2/3", 0.2208], ["Te", "1b", "1/3", "2/3", 0.4224], ["Te", "1b", "1/3", "2/3", 0.6237], ["Te", "1b", "1/3", "2/3", 0.8247]], "relaxed_in": "r²SCAN+rVV10", "starting_structure": "a calculated one from the Alexandria database"}, "ground_state": {"method": "r²SCAN+rVV10", "program": "dft", "energy_above_hull_meV_per_atom": 11, "magnetic_order": "none"}, "notes_on_the_results": {"notes": ["The numbers that follow are only as calculated, and are too unsure to count as results. The response to a field didn't converge with the k-points of our usual mesh, and no finer one was run. In HSE06 the least direct gap is under our limit of 0.3 eV, below which the response to a field may not be converged.", "Electronic permittivity ε∞, with the ions held: 9.77 in the plane of a and b and 9.95 along c, with a mean of 9.83. Well below the gap and above the vibrations, the mean gives a refractive index of 3.136, and the birefringence is 0.028, with the higher index for a field along c.", "Born charges in e, as means over directions, with their range over an element's sites: Mg +2.21 to +2.22, Hg +2.76 to +3.02, Te −2.95 to −2.37.", "The crystal has no gap in r²SCAN+rVV10, and a separate run found one of 0.29 eV in HSE06. Band gap in HSE06, with spin–orbit coupling: none, or under 0.05 eV, against 0.29 eV without it.", "Where the gap without exact exchange is narrow or closed, as it is here, HSE06's electronic permittivity can be far off.", "The remaining notes are on the crystal's structure and ground state.", "The ground state's bands, in r²SCAN+rVV10, touch or overlap only slightly, and that functional can close a real gap."]}, "run_times": {"this_property": ["HSE06 single point (20 atoms, 25 k-points): 49 s on 16 vCPUs (AMD EPYC).", "HSE06 DFPT permittivity and Born charges with their ground state (20 atoms, 25 k-points): 20 min on 32 vCPUs (AMD EPYC).", "Together these used 11 vCPU-hours."]}}